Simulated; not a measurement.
{"formula": "KAlSb4", "space_group": "Pnma", "property": "band gap under pressure", "method": {"name": "r²SCAN+rVV10, from cells of slightly less and more volume with the shape and atoms relaxed, at 0 K", "program": "dft", "known_error": "In our tests of r²SCAN on nine mostly stiff crystals without moments, the gap's dE/d ln V was on average 1.0 eV from the measured one and its dE/dP 7 meV per GPa, though a soft crystal's error per GPa can be many times that."}, "notes": ["The slopes leave out spin–orbit coupling, which can change them.", "The remaining notes are on the crystal's structure and ground state.", "Without spin–orbit coupling, a narrow gap in r²SCAN+rVV10 of a compound of Sb, Te, Hg or Tl can be too wide as well as too narrow."], "caution": "Some of these results are doubtful; see the notes after them.", "values": {"gap_slope_with_pressure_meV_per_GPa": -7.5, "gap_slope_with_log_volume_eV": 0.19, "least_direct_gap_slope_with_log_volume_eV": 0.19, "hydrostatic_bulk_modulus_GPa": 24.9}, "structure": {"cell": {"a": 10.4, "b": 4.229, "c": 17.908}, "sites": [["K", "4c", 0.1797, 0.25, 0.0661], ["Al", "4c", 0.315, 0.25, 0.8689], ["Sb", "4c", 0.0344, 0.25, 0.5504], ["Sb", "4c", 0.3333, 0.25, 0.4005], ["Sb", "4c", 0.3818, 0.25, 0.7244], ["Sb", "4c", 0.4353, 0.25, 0.253]], "relaxed_in": "r²SCAN+rVV10", "starting_structure": "a calculated one from the Materials Project"}, "ground_state": {"method": "r²SCAN+rVV10", "program": "dft", "energy_above_hull_meV_per_atom": 0, "band_gap_eV": 0.5, "band_gap_with_spin_orbit_eV": 0.43, "magnetic_order": "none"}, "notes_on_the_results": {"notes": ["With 2% less and more volume (steps of 0.02 in ln V), and the shape and atoms relaxed, the pressure changes by +0.52 and −0.47 GPa, which is a bulk modulus of 24.9 GPa. Each 1% of volume changes a by 0.46%, b by 0.16% and c by 0.38%.", "The r²SCAN+rVV10 gap changes by −3 meV when squeezed and by +4 meV when stretched, so dE/d ln V is 0.19 eV and dE/dP is −7.5 meV per GPa.", "The gap stays direct, so the least direct gap has nearly the same slope.", "A slope of under 1 eV in the volume is within the method's error, so even its sign is unsure."]}, "run_times": {"this_property": ["r²SCAN+rVV10 relaxation in a fixed cell, 8 runs (24 atoms, 60 k-points): from 18 s (1 step) to 60 s (5 steps) on 16 vCPUs, summing to 5.3 min.", "r²SCAN+rVV10 single point with band energies, 3 runs (24 atoms, 36 k-points, bands at 50 k-points): 15 to 36 s each on 16 vCPUs, summing to 82 s.", "Together these used 1.8 vCPU-hours."]}}